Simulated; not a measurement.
{"formula": "Ba8Sn2P", "space_group": "C2/m", "property": "Mössbauer parameters", "of": {"nucleus": "119Sn"}, "method": {"name": "r²SCAN", "program": "dft", "known_error": "In our tests its isomer shifts missed 27 measured ones by 0.12 mm/s on average, and its splittings were typically a quarter off, and too large for tin(II)."}, "notes": ["The parameters are for atoms at rest. Velocities are for the γ ray of 23.87 keV. The splitting has the sign of eQVzz, for the excited level's tabulated quadrupole moment Q of −132 mb (Stone, IAEA, INDC(NDS)-0833, 2021).", "The hyperfine field rests on the calculated magnetic order, leaves out its orbital and dipolar parts, and isn't given as a value. At Sb in Pd₂MnSb it was 15% too large (Phys. Rev. C 13, OSTI 7362589).", "The isomer shift is against CaSnO₃ or SnO₂, from the density at the nucleus by a straight line that is fitted to the measured shifts of 27 sites. How well it ranks similar crystals hasn't been tested.", "Spin–orbit coupling is left out, which can move the gradients at and beside Sn. In our tests it moved some heavy elements' by next to nothing, and Bi's in Bi₂Se₃ by over half.", "The gradients are those of the magnetic state, whose order, uneven filling of the orbitals or slight distortion can give a site a gradient or an asymmetry that the structure's symmetry forbids."], "caution": "The crystal's structure or ground state is in some doubt; see the notes after the results.", "values": {"sites": {"Sn": {"isomer_shift_mm_per_s": 1.93, "quadrupole_splitting_mm_per_s": -0.79, "Vzz_1e21_V_per_m2": 8.83, "asymmetry": 0.68, "Vzz_axis": "at 70° to its shortest bond (to Ba)", "contact_hyperfine_field_T": null}}}, "structure": {"cell": {"a": 23.098, "b": 5.582, "c": 7.862, "beta": 105.66}, "sites": [["Ba", "4i", 0.0902, 0, 0.4177], ["Ba", "4i", 0.1553, 0, 0.9815], ["Ba", "4i", 0.2731, 0, 0.6841], ["Ba", "4i", 0.4681, 0, 0.1839], ["Sn", "4i", 0.323, 0, 0.2753], ["P", "2a", 0, 0, 0]], "relaxed_in": "r²SCAN", "starting_structure": "a calculated one from the Alexandria database"}, "ground_state": {"method": "r²SCAN", "program": "dft", "energy_above_hull_meV_per_atom": 65, "magnetic_order": "antiferromagnetic", "kind_of_order_is_decided_in_this_method": false}, "notes_on_the_results": {"notes": ["At Sn, a coarser mesh of k-points changes the quadrupole splitting by 0.06 mm/s.", "At Sn the calculation gives a contact hyperfine field of −2.0 to +9.7 T, counted as positive along the crystal's net spin moment.", "The remaining notes are on the crystal's structure and ground state.", "The magnetic order is undecided, since the lowest states are too close to rank with confidence. DFT often gives a metal weak moments that the real one lacks, so this one's may not be real."]}, "run_times": {"this_property": ["r²SCAN single point with electric field gradients, with its SCF unconverged (22 atoms, 196 k-points, spin-polarised): 22 min on 16 vCPUs (AMD EPYC).", "r²SCAN single point with electric field gradients, 2 runs (22 atoms, spin-polarised): 14 min (100 k-points) and 26 min (196 k-points) on 32 vCPUs.", "r²SCAN single point (22 atoms, 100 k-points, spin-polarised): 13 min on 32 vCPUs (AMD EPYC).", "Together these used 34 vCPU-hours."]}}